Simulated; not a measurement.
{"formula": "RbI", "space_group": "Fm-3m", "property": "an insulator's band gap by Slater's half-occupation idea, a semilocal stand-in for GW", "method": {"name": "the DFT-1/2 method, starting from the crystal as relaxed in r²SCAN+rVV10", "program": "VASP 6.6.1; Quantum ESPRESSO 7.5 for the free atoms' tabulated potentials", "run_in": "PBEsol-1/2", "in_general": "Ferreira, Marques and Teles's method (2008) adds to PBEsol the change in an atom's potential on losing half an electron, cut off to give the widest gap. It is self-consistent, without spin–orbit coupling. Against Tran and Blaha's measured gaps (2017), ours average 0.3 eV too wide for 32 semiconductors (at worst 1.0), and too narrow for five wide-gap oxides (0.5), seven wide-gap halides (1.0), and copper(I) oxide and halides (0.9). Quantum ESPRESSO's atomic code gives that change in the potential, and VASP the levels. Our own scripts trim the change, add it to the PAW data, choose the shells and radii, and find the band edges.", "caveats": ["Its base functional and its rule for d shells were kept here partly because the alternatives overshot measured gaps further, and this crystal may have been among those compared."]}, "values": {"band_gap_in_PBEsol-1/2_in_eV": 5.92, "excess_of_the_least_direct_gap_over_the_band_gap_in_PBEsol-1/2_in_eV": 0}, "structure": {"cell": {"a": 7.303}, "sites": [["Rb", "4a", 0, 0, 0], ["I", "4b", 0.5, 0.5, 0.5]], "relaxed_in": "r²SCAN+rVV10", "starting_structure": "a measured one from the Crystallography Open Database"}, "notes_on_the_results": {"notes": ["Band gap in PBEsol-1/2, by VASP, on the structure that r²SCAN+rVV10 gave: 5.92 eV, direct, at Γ.", "In plain PBEsol, the valence top's projection on the atoms' orbitals is 98% I p. Half an electron was taken from I 5p.", "The radius was scanned on a coarser k-mesh, where plain PBEsol gives a gap of 3.78 eV. With I 5p's potential cut off at 2.02, 2.37 and 2.77 Å, the gap is 5.68, 5.92 and 5.67 eV, so 2.36 Å was taken, at the peak of a curve through those.", "With the correction, the projection is 98% I p at the valence top, and 75% Rb s and 25% I s at the conduction bottom. Only 39% of the bottom projects on the atoms' orbitals, so much of it lies outside their spheres, which those shares don't show.", "Band gap in r²SCAN+rVV10 itself, by our DFT code in the ground state: 4.43 eV, direct, at Γ."]}, "run_times": {"this_calculation": ["VASP, PBEsol-1/2 ground state and band-edge search, with the coarser runs that choose the correction (2 atoms, 5×5×5 k-mesh): 57 s on 16 vCPUs (AMD EPYC)."]}}